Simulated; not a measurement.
{"formula": "Sc4Co3", "space_group": "R-3m", "property": "relaxed structure and formation energy", "method": {"name": "r²SCAN", "program": "dft", "known_error": "On magnetic metals in our tests, it missed measured formation enthalpies by 0.08 eV per atom and volumes by 2% on average. Its competing phases and elements may have used any of our builds. Put on one zero, their energies agreed within 0.13 meV per atom in nine of ten, but about one magnetic run in fifty ended in another state."}, "notes": ["A learned potential took the relaxation's first steps, and DFT finished it. No distortion of lower symmetry was looked for, except any that an order of spins or orbitals brings, so the crystal may be unstable against one.", "The hull is built from a list of measured and predicted phases of these elements, in the same method. Most of those were relaxed by a learned potential and then loosely by DFT, which in a few left the potential's cell as it was.", "In our tests the cohesive energies of 22 transition metals missed by 0.4 eV per atom on average, and a compound carries its elements' errors in proportion.", "The states at the Fermi level are averaged over about 0.1 eV.", "A label such as Sc1 counts that element's sites, in the structure's order.", "The formation energy is relative to hcp Sc (ferromagnetic in r²SCAN, unlike the real metal; the moments lower that metal by about 40 meV per Sc atom) and ferromagnetic fcc Co (lower in r²SCAN than its usual form).", "r²SCAN puts the magnetic metals Cr, Fe and Co too low in energy beside many of their compounds, so one that has been made can seem unstable, most of all where that element is among its competing phases. In our tests, the formation energies of CoSb, Co₂P, Zr₂Co, HfCo₂, FeGe, FeSi and Cr₃Si lay about 0.1 to 0.2 eV per atom above measured ones, but those of Pt's alloys with Cr or Fe (CrPt₃, FePt, FePt₃ and Fe₃Pt) lay about as far below.", "r²SCAN can give a metal moments that are too large, or that the real one lacks, and can choose the wrong order."], "caution": "Some of these results are doubtful; see the notes after them.", "values": {"formation_energy_eV_per_atom": -0.145, "energy_above_hull_meV_per_atom": 108, "cohesive_energy_eV_per_atom": 4.47, "band_gap_eV": 0.0, "states_at_fermi_level_per_eV_per_atom": 0.35, "unenhanced_sommerfeld_coefficient_mJ_per_K2_per_mol_of_atoms": 0.82, "density_g_per_cm3": 4.93, "volume_Å3_per_atom": 17.17, "magnetic_order": "antiferromagnetic", "kind_of_order_is_decided_in_this_method": true, "net_moment_μB_per_formula_unit": 0.0, "dimensions_of_bonding": 3, "is_polar": false, "nearest_neighbours_Å": {"Sc–Co": 2.64}, "neighbours": {"Sc1": "5 Co (1 at 2.70, 3 at 2.73 and 1 at 2.74 Å) and 6 Sc (3 at 3.09 and 3 at 3.10 Å)", "Sc2": "7 Co (1 at 2.64, 3 at 2.66 and 3 at 2.71 Å) and 6 Sc (3 at 3.10 and 3 at 3.16 Å)", "Co1": "8 Sc (2 at 2.70 and 6 at 2.71 Å) and 6 Co at 3.07 Å", "Co2": "8 Sc at 2.64 to 2.74 Å and 3 Co at 3.07 Å"}, "lowest_mixture_of_other_formulas": [{"formula": "ScCo", "space_group": "Pm-3m", "share_of_atoms": 0.857, "formation_energy_eV_per_atom": -0.295, "structure_is_from": "the Materials Project"}, {"formula": "Sc", "share_of_atoms": 0.143}], "energy_above_that_mixture_meV_per_atom": 108}, "structure": {"cell": {"a": 4.408, "c": 21.427}, "sites": [["Sc", "6c", 0, 0, 0.1259], ["Sc", "6c", 0, 0, 0.377], ["Co", "3a", 0, 0, 0], ["Co", "6c", 0, 0, 0.2536]], "relaxed_in": "r²SCAN", "before_relaxation": {"source": "a calculated one from the Alexandria database", "space_group": "R-3m", "cell": {"a": 4.38, "c": 21.51}, "sites": [["Sc", "6c", 0, 0, 0.1255], ["Sc", "6c", 0, 0, 0.3769], ["Co", "3a", 0, 0, 0], ["Co", "6c", 0, 0, 0.2533]]}}, "notes_on_the_results": {"notes": ["Another structure of this formula, one built by analogy with a form of Lu₄Co₃, in space group P-3, lies 35 meV per atom above the crystal.", "In its magnetic order, a distortion strains the crystal by up to 1.0% and shifts atoms by up to 0.02 Å, which is averaged out in the structure that is given."]}, "run_times": {"relaxation_and_ground_state": ["The learned potential PET-OMat, first guess at the structure, which DFT may not use (7 atoms): 7 s on 4 vCPUs (AMD EPYC).", "r²SCAN single point, 8 runs: from 8 s (7 atoms, 256 k-points, light settings) to 34 s (7 atoms, 864 k-points, spin-polarised) on 4 vCPUs (AMD EPYC), summing to 2.2 min.", "r²SCAN single point, 6 runs (14 atoms, spin-polarised): from 9 s (128 k-points, light settings) to 25 s (384 k-points) on 16 vCPUs (AMD EPYC), summing to 84 s.", "r²SCAN relaxation, 2 runs (spin-polarised): 13 s (7 atoms, 392 k-points, 4 steps) and 27 s (14 atoms, 144 k-points, 5 steps) on 16 vCPUs (AMD EPYC).", "r²SCAN single point (7 atoms, 256 k-points, spin-polarised, light settings): 70 s on 4 vCPUs (AMD EPYC).", "r²SCAN single point with band energies (14 atoms, 384 k-points, bands at 265 k-points, spin-polarised): 56 s on 16 vCPUs (AMD EPYC).", "Together these used 62 vCPU-minutes."]}}